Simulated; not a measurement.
{"formula": "YPaS3", "space_group": "Pnma", "property": "Bader charges", "method": {"name": "r²SCAN, with Bader's analysis of the density", "program": "our DFT code", "known_error": "In our tests on over 100 crystals, our DFT code's and VASP's mean charges of an element differed by 0.01 e in the median, and by about 0.3 e at most, in perchlorates, where our DFT code's match a calculation with all the electrons."}, "notes": ["A Bader charge is not an oxidation state: in a salt it's usually smaller, and in an alloy it also counts how the atoms share the space.", "Our own script averages the atoms' charges, and gives any maximum of the density on a bond between two like atoms of a non-metal or metalloid to those atoms.", "Electrons between the atoms, as in an electride, count as an atom's unless the density has a maximum there.", "The values leave out spin–orbit coupling.", "The remaining notes are on the crystal's structure and ground state.", "Few compounds of Pa have been made, so a missing competing phase is likelier than usual.", "A partly filled 5f shell has several states in r²SCAN, and a calculation can end in one that is up to 0.1 eV per atom above the lowest, with another gap and another ranking of the magnetic orders.", "r²SCAN puts the filled 5f levels of protactinium too high and the empty ones too low, which can close a gap.", "r²SCAN can give a metal moments that are too large, or that the real one lacks, and can choose the wrong order."], "caution": "The crystal's structure or ground state is in some doubt; see the notes after the results.", "values": {"mean_charges_e": {"Y": 1.95, "Pa": 2.03, "S": -1.33}, "mean_basin_volumes_Å3": {"Y": 14.6, "Pa": 20.2, "S": 24.6}}, "structure": {"cell": {"a": 7.406, "b": 3.891, "c": 15.083}, "sites": [["Y", "4c", 0.2393, 0.25, 0.0446], ["Pa", "4c", 0.377, 0.25, 0.7936], ["S", "4c", 0.1236, 0.25, 0.4317], ["S", "4c", 0.3439, 0.25, 0.2217], ["S", "4c", 0.4907, 0.25, 0.6074]], "relaxed_in": "r²SCAN", "starting_structure": "a calculated one from the Alexandria database"}, "ground_state": {"method": "r²SCAN", "program": "our DFT code", "energy_above_hull_meV_per_atom": 21, "magnetic_order": "antiferromagnetic"}, "notes_on_the_results": {"notes": ["The remaining notes are on the crystal's structure and ground state.", "The ground state's moments on protactinium are the spins alone, without the orbital moments that spin–orbit coupling brings. The real moments on protactinium, and their order, may be quite different, or they may vanish."]}, "run_times": {"this_property": ["Our DFT code, r²SCAN single point with Bader charges (20 atoms, 240 k-points, spin-polarised): 5.9 min on 16 vCPUs (Intel Xeon)."]}}